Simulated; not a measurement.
{"formula": "CsK2Sc(PO4)2", "space_group": "P-3m1", "property": "surface energy and band edges", "of": {"face": "(0 1 -1 1)", "termination": "half a plane of CsO2, with K at 0.31 Å beneath it as cut"}, "method": {"name": "r²SCAN on a slab, with HSE06 for the band edges that are marked so", "program": "dft", "known_error": "In our tests on ten faces, ionisation energies were on average 0.4 eV off in HSE06 and 0.8 in r²SCAN, and up to 1.1 and 1.7 too low (MgO), and seven faces' affinities 0.3 and 0.4 eV off on average, and up to 0.9 and 1.2; the surface energy is untested."}, "notes": ["The band edges are the crystal's own, and leave out the face's states in the gap.", "The cut leaves half of one plane on each side, and a face that ends in a whole plane can have very different values.", "The slab is bare and stoichiometric. A learned potential (PET-OMat) chose its cut and starting positions, from which r²SCAN relaxed it, with its middle held. A reconstruction may have been missed.", "The remaining notes are on the crystal's structure and ground state.", "The gap in r²SCAN is typically 20 to 30% too narrow, by our tests."], "caution": "Some of these results are doubtful; see the notes after them.", "structure": {"cell": {"a": 5.507, "c": 7.863}, "sites": [["Cs", "1a", 0, 0, 0], ["K", "2d", "1/3", "2/3", 0.2563], ["Sc", "1b", 0, 0, 0.5], ["P", "2d", "1/3", "2/3", 0.7201], ["O", "2d", "1/3", "2/3", 0.9125], ["O", "6i", 0.1807, 0.8193, 0.6519]], "relaxed_in": "r²SCAN", "starting_structure": "a measured one from the Crystallography Open Database", "slab": {"atoms": 140, "thickness_A": 20.4, "surface_cell": {"a": 9.6, "b": 11.01, "gamma": 73.3}}}, "values": {"surface_energy_J_per_m2": 0.6, "ionisation_energy_eV": 5.65, "electron_affinity_eV": 0.88, "ionisation_energy_hse06_eV": 6.46, "electron_affinity_hse06_eV": 0.31, "gap_at_face_eV": 4.29, "filled_surface_states_above_valence_top_eV": 0.47, "tensile_surface_stress_averaged_over_directions_N_per_m": 1.4, "outer_atoms_move_out_from_slab_middle_A": {"O": {"least": -0.45, "greatest": -0.06}, "Cs": -0.11}}, "ground_state": {"method": "r²SCAN", "program": "dft", "energy_above_hull_meV_per_atom": 0, "magnetic_order": "none"}, "notes_on_the_results": {"notes": ["Relaxing forms new P–O bonds of 1.56 Å in place of severed ones.", "It moves O atoms by up to 2.3 Å, so the values are of a face that has rearranged, and may no longer end as it was cut.", "The cut breaks 11.8 K–O (2.85 Å), 9.9 Cs–O (3.23 to 3.25 Å), 2.0 P–O (1.55 Å) and 2.0 Sc–O (2.10 Å) bonds per nm², for the two new faces together.", "Another cut of this face, which the learned potential puts about as low or lower, wasn't calculated to the end or failed a check."]}, "run_times": {"this_property": ["The learned potential PET-OMat, first guess at the structure, which DFT may not use (14 atoms): 13 s on 4 vCPUs (AMD EPYC).", "The learned potential PET-OMat, screening and relaxations of candidate slabs, 3 runs (at most 128 atoms): from 5.4 min (1 face) to 19 min (12 faces) on 16 vCPUs (AMD EPYC), summing to 31 min.", "r²SCAN relaxation in a fixed cell, 8 runs (cell with vacuum): from 28 s (42 atoms, 9 k-points, 6 steps) to 1.9 min (140 atoms, 4 k-points, 8 steps) on 16 vCPUs (AMD EPYC), summing to 8.1 min.", "r²SCAN single point, 11 runs: from 12 s (28 atoms, 48 k-points) to 71 s (140 atoms, 6 k-points, cell with vacuum) on 16 vCPUs (AMD EPYC), summing to 5.8 min.", "r²SCAN single point, 3 runs: from 17 s (14 atoms, 72 k-points) to 25 s (28 atoms, 36 k-points) on 4 vCPUs (AMD EPYC), summing to 64 s.", "r²SCAN single point with band energies, 4 runs (cell with vacuum): from 51 s (70 atoms, 12 k-points, bands at 22 k-points) to 2.6 min (140 atoms, 6 k-points, bands at 14 k-points) on 16 vCPUs (AMD EPYC), summing to 6.8 min.", "r²SCAN single point with band energies (14 atoms, 36 k-points, bands at 1 k-point): 6 s on 4 vCPUs (AMD EPYC).", "HSE06 single point with band energies (14 atoms, 36 k-points, bands at 1 k-point): 12 s on 16 vCPUs (AMD EPYC).", "HSE06 single point, 3 runs (cell with vacuum): from 36 s (42 atoms, 6 k-points) to 2.8 min (84 atoms, 4 k-points) on 16 vCPUs (AMD EPYC), summing to 4.9 min.", "Together these used 15 vCPU-hours.", "These runs were for 4 cuts of its faces together."]}}